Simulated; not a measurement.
{"formula": "Y4Co3Zn", "space_group": "Pmm2", "property": "plasma frequency and Fermi velocity", "method": {"name": "r²SCAN", "program": "The DFT code and BoltzTraP2 26.3.1", "known_error": "In our tests on 28 metals, its plasma frequencies missed the measured ones by 13% in the median and were mostly too high, most of all in the magnets Fe and FeSn, at 1.7 and 2.6 times the measured."}, "notes": ["BoltzTraP2 interpolated the bands from 795 irreducible k-points. The sums over the Fermi surface are at 300 K, without spin–orbit coupling. The plasma frequency is Drude's, unscreened. All electrons are taken to have one mean free path λ, which isn't calculated. Correlations that make electrons heavier are left out.", "These are the figures of the magnetic order that is given, and can change much with that order.", "The remaining notes are on the crystal's structure and ground state.", "r²SCAN puts the magnetic metals Cr, Fe and Co too low in energy beside many of their compounds, so one that has been made can seem unstable, most of all where that element is among its competing phases.", "r²SCAN can give a metal moments that are too large, or that the real one lacks, and can choose the wrong order."], "structure": {"cell": {"a": 3.958, "b": 3.994, "c": 10.954}, "sites": [["Y", "1a", 0, 0, 0], ["Y", "1b", 0, 0.5, 0.5108], ["Y", "1c", 0.5, 0, 0.2975], ["Y", "1d", 0.5, 0.5, 0.7836], ["Co", "1a", 0, 0, 0.6981], ["Co", "1b", 0, 0.5, 0.2173], ["Co", "1c", 0.5, 0, 0.5977], ["Zn", "1d", 0.5, 0.5, 0.0807]], "relaxed_in": "r²SCAN", "starting_structure": "a calculated one from the Alexandria database"}, "values": {"plasma_frequency_eV": 2.07, "rms_fermi_velocity_1e5_m_per_s": 2.52, "resistivity_times_mean_free_path_1e-16_ohm_m2": 32.5, "lowest_plasma_frequency_eV": 0.74, "highest_plasma_frequency_eV": 2.72, "resistivity_times_mean_free_path_along_best_axis_1e-16_ohm_m2": 20.2, "resistivity_times_mean_free_path_along_worst_axis_1e-16_ohm_m2": 227}, "ground_state": {"method": "r²SCAN", "program": "dft", "energy_above_hull_meV_per_atom": 66, "magnetic_order": "antiferromagnetic"}, "notes_on_the_results": {"notes": ["The plasma frequency is 2.72 eV along b, 2.21 along a and 0.74 along c, with a root mean square of 2.07. On their own k-mesh, these sums have 0.56 states per eV and atom at the Fermi level.", "The resistivity times λ is 20.2 × 10⁻¹⁶ Ω m² along b, 26.1 along a and 227 along c, with a harmonic mean of 32.5."]}, "run_times": {"this_property": ["r²SCAN single point with band energies, 8 runs (16 atoms, 280 k-points, spin-polarised): from 60 s (bands at 60 k-points) to 3.3 min (bands at 320 k-points) on 16 vCPUs (AMD EPYC), summing to 20 min.", "BoltzTraP2, band interpolation and Boltzmann transport, 4 runs (16 atoms, 26 bands): from 4 s (60 irreducible k-points) to 9 s (795 irreducible k-points) on 4 vCPUs (Intel Xeon), summing to 24 s.", "Together these used 5.3 vCPU-hours."]}}